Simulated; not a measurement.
{"formula": "Hf2AlN", "space_group": "R-3m", "property": "optical response and colour of a metal", "method": {"name": "r²SCAN", "program": "dft", "known_error": "In our tests on 21 metals, its reflectance near 633 nm missed the measured one by 4 percentage points in the median, but by 19 to 28 in copper, TiN and AuAl₂, and in an earlier test by 38 in VN."}, "notes": ["The spectrum is that of independent particles, without local fields or spin–orbit coupling. The free electrons' damping isn't calculated, but taken as 0.1 eV. The transitions between bands are smeared by 0.1 eV, and their lifetimes, which would smooth peaks and dips, are left out.", "A reflectance is a flat surface's at normal incidence, and the colour is that of its mirror reflection in daylight. They and ε are means over polarisations. The film is free-standing and has that mean ε, and the sunlight is AM1.5G. The sphere is far smaller than the wavelength, and a value for a range is a mean over photon energy.", "The lowest plasmon is taken as the first energy at which ε₁ rises through zero with an ε₂ under 2, or under 5 if that zero is sharp. The strongest peak of energy loss can lie far higher. Over 8 eV ε₁ often grazes zero, so the plasmon can be many eV wide, and another zero could have counted. Its energy hasn't been tested against measurement."], "caution": "The crystal's structure or ground state is in some doubt; see the notes after the results.", "values": {"unscreened_plasma_energy_of_free_electrons_eV": 4.49, "polarisation_of_plasmon_and_onset": "none, as they are those of the mean ε", "lowest_plasmon_eV": 16.06, "interband_onset_eV": null, "reflectance_percent": {"450 nm": 53, "550 nm": 53, "633 nm": 52, "650 nm": 52}, "permittivity_at_633_nm": {"ε1": 4.3, "ε2": 22}, "interband_ε2": {"0.5 eV": 29, "0.75 eV": 25, "1 eV": 21, "1.25 eV": 24, "1.5 eV": 23, "2 eV": 21, "3 eV": 17, "5 eV": 5.8}, "colour_CIELAB": {"L*": 78, "a*": 0, "b*": 0, "C*": 0}, "sunlight_absorbed_by_an_opaque_piece_percent": 45, "daylight_through_a_10_nm_film_percent": 21, "width_of_hyperbolic_range_eV": 0.0, "absorption_of_a_small_sphere_in_water_um2_per_um3": {"400 to 700 nm": 13, "700 to 1350 nm": 5.5}, "mean_interband_ε2_from_800_to_2500_nm": 24}, "structure": {"cell": {"a": 3.176, "c": 21.561}, "sites": [["Hf", "6c", 0, 0, 0.226], ["Al", "3a", 0, 0, 0], ["N", "3b", 0, 0, 0.5]], "relaxed_in": "r²SCAN", "starting_structure": "a calculated one from the Alexandria database"}, "ground_state": {"method": "r²SCAN", "program": "dft", "energy_above_hull_meV_per_atom": 104, "magnetic_order": "none"}, "notes_on_the_results": {"notes": ["The mean ε₁ first rises through zero at 0.98 eV, but with an ε₂ of 23 that is too damped to count as a plasmon. The lowest zero that is sharp, or has little loss, is the plasmon at 16.06 eV.", "Up to 8 eV, the mean ε₂ of the transitions between bands has a local peak of 6.6 at 6.3 eV. It is already over 1 at 0.3 eV, the lowest energy that is looked at, so no onset is given. A clear window, in which it stays under 1 just above the plasmon, is looked for only where the plasmon lies under 5 eV.", "At 633 nm, depending on the polarisation, it reflects 53% across c and 50% along c, a contrast of 3 points.", "Between 0.5 and 5 eV, a small sphere of it in water absorbs with its most prominent peak at 4.67 eV, where its cross-section for each volume is 87 μm² per μm³ and ε is −2.5 + 4.0i for the polarisation that absorbs most. The sphere's plasmon needs ε₁ near −3.5 and a small ε₂.", "From 6.91 eV to 8 eV, the highest that is looked at, ε₁ is negative for one polarisation and positive for another, and that is the widest of several such stretches. But to count as hyperbolic it has to be larger in size than ε₂ in both, and no such range is 0.05 eV wide. Within that stretch it comes nearest at 7.84 eV, where ε is −1.3 + 4.8i across c and 1.4 + 6.4i along c.", "The remaining notes are on the crystal's structure and ground state.", "Another structure of this formula, one built by analogy with a form of Ti₂AlN, in space group P6_3/mmc, lies 70 meV per atom below the crystal."]}, "run_times": {"this_property": ["r²SCAN single point with independent-particle optics (4 atoms, 968 k-points, 61 bands, k·p interpolation between the k-points): 39 s on 4 vCPUs (AMD EPYC)."]}}